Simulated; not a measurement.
{"formula": "Cs4InBr5", "space_group": "I4", "property": "Bader charges", "method": {"name": "r²SCAN+rVV10, with Bader's analysis of the density", "program": "our DFT code", "known_error": "In our tests on over 100 crystals, our DFT code's and VASP's mean charges of an element differed by 0.01 e in the median, and by about 0.3 e at most, in perchlorates, where our DFT code's match a calculation with all the electrons."}, "notes": ["Sites are numbered by element in the order of the structure's list, and are given only where an element's atoms differ by 0.05 e or more.", "A Bader charge is not an oxidation state: in a salt it's usually smaller, and in an alloy it also counts how the atoms share the space.", "Our own script averages the atoms' charges, and gives any maximum of the density on a bond between two like atoms of a non-metal or metalloid to those atoms.", "The remaining notes are on the crystal's structure and ground state.", "The gap of a halide in r²SCAN+rVV10 is typically 25 to 35% too narrow, by our tests."], "caution": "The crystal's structure or ground state is in some doubt; see the notes after the results.", "structure": {"cell": {"a": 11.077, "c": 7.186}, "sites": [["Cs", "8c", 0.0944, 0.2937, 0], ["In", "2a", 0, 0, 0.541], ["Br", "2a", 0, 0, 0.143], ["Br", "8c", 0.0928, 0.2864, 0.5009]], "relaxed_in": "r²SCAN+rVV10", "starting_structure": "a calculated one from the Alexandria database"}, "values": {"mean_charges_e": {"Cs": 0.83, "In": 0.67, "Br": -0.8}, "charges_of_unlike_sites_e": {"Br1": -0.76, "Br2": -0.81}, "mean_basin_volumes_Å3": {"Cs": 40.6, "In": 36.6, "Br": 45.9}}, "ground_state": {"method": "r²SCAN+rVV10", "program": "our DFT code", "energy_above_hull_meV_per_atom": 56, "magnetic_order": "none"}, "notes_on_the_results": {"notes": ["The basins leave out 3% of the cell, where the density is under 0.001 electrons per bohr³.", "The remaining notes are on the crystal's structure and ground state.", "The crystal's relaxation moved far from the starting structure."]}, "run_times": {"this_property": ["Our DFT code, r²SCAN+rVV10 single point with Bader charges (10 atoms, 96 k-points): 46 s on 4 vCPUs (Intel Xeon)."]}}